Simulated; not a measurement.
{"formula": "K4Au7Ge2", "space_group": "R-3m", "property": "optical response and colour of a metal", "method": {"name": "r²SCAN", "program": "dft", "known_error": "In our tests on 21 metals, its reflectance near 633 nm missed the measured one by 4 percentage points in the median, but by 19 to 28 in copper, TiN and AuAl₂, and in an earlier test by 38 in VN."}, "notes": ["The spectrum is that of independent particles, without local fields or spin–orbit coupling. The free electrons' damping isn't calculated, but taken as 0.1 eV. The transitions between bands are smeared by 0.1 eV, and their lifetimes, which would smooth peaks and dips, are left out.", "A reflectance is a flat surface's at normal incidence, and the colour is that of its mirror reflection in daylight. They and ε are means over polarisations. The film is free-standing and has that mean ε, and the sunlight is AM1.5G. The sphere is far smaller than the wavelength, and a value for a range is a mean over photon energy. The dip is the lowest clear local minimum from 390 to 750 nm, and its place is only rough.", "r²SCAN puts the filled d bands of Au too high, so any transitions from them begin too low, in a true metal by some tenths of an eV.", "The lowest plasmon is taken as the first energy at which ε₁ rises through zero with an ε₂ under 2, or under 5 if that zero is sharp. The strongest peak of energy loss can lie far higher. Over 8 eV ε₁ often grazes zero, so the plasmon can be many eV wide, and another zero could have counted. Its energy hasn't been tested against measurement."], "structure": {"cell": {"a": 6.511, "c": 28.017}, "sites": [["K", "6c", 0, 0, 0.1894], ["K", "6c", 0, 0, 0.3171], ["Au", "3a", 0, 0, 0], ["Au", "18h", 0.1426, 0.8574, 0.0804], ["Ge", "6c", 0, 0, 0.455]], "relaxed_in": "r²SCAN", "starting_structure": "a measured one from the Crystallography Open Database"}, "values": {"unscreened_plasma_energy_of_free_electrons_eV": 2.6, "least_unscreened_plasma_energy_over_polarisations_eV": 2.23, "polarisation_of_plasmon_and_onset": "along c", "lowest_plasmon_eV": 8.48, "interband_onset_eV": null, "reflectance_percent": {"450 nm": 47, "550 nm": 43, "633 nm": 46, "650 nm": 48}, "permittivity_at_633_nm": {"ε1": 1.9, "ε2": 14}, "dip_in_reflectance": {"wavelength_nm": 590, "reflectance_percent": 40}, "interband_ε2": {"0.5 eV": 23, "0.75 eV": 14, "1 eV": 11, "1.25 eV": 14, "1.5 eV": 13, "2 eV": 13, "3 eV": 9.6, "5 eV": 3.4}, "colour_CIELAB": {"L*": 72, "a*": 0, "b*": -4, "C*": 4}, "sunlight_absorbed_by_an_opaque_piece_percent": 55, "daylight_through_a_10_nm_film_percent": 32, "width_of_hyperbolic_range_eV": 0.0, "absorption_of_a_small_sphere_in_water_um2_per_um3": {"400 to 700 nm": 20, "700 to 1350 nm": 6.4}, "mean_interband_ε2_from_800_to_2500_nm": 14}, "ground_state": {"method": "r²SCAN", "program": "dft", "energy_above_hull_meV_per_atom": 0, "magnetic_order": "none"}, "notes_on_the_results": {"notes": ["The free electrons' plasma energy is 2.60 eV (2.2 across c and 3.2 along c). The plasmon is given for light polarised along c, where the crystal conducts best. That polarisation's ε₁ first rises through zero at 0.89 eV, but with an ε₂ of 10 that is too damped to count as a plasmon. The lowest zero that is sharp, or has little loss, is the plasmon at 8.48 eV.", "Up to 8 eV, the mean ε₂ of the transitions between bands has a local peak of 17 at 1.8 eV. For light polarised along c, the ε₂ of the transitions between bands is already over 1 at 0.3 eV, the lowest energy that is looked at, so no onset is given. A clear window, in which it stays under 1 just above the plasmon, is looked for only where the plasmon lies under 5 eV.", "At 633 nm, by axis, ε is 3.5 + 17i across c and −1.3 + 7.2i along c. Depending on the polarisation, it reflects 48% across c and 41% along c, a contrast of 7 points.", "Between 0.5 and 5 eV, a small sphere of it in water absorbs with its most prominent peak at 2.00 eV, where its cross-section for each volume is 16 μm² per μm³ and ε is −0.41 + 6.5i for the polarisation that absorbs most. By 5 eV that cross-section has risen further, to 91. The sphere's plasmon needs ε₁ near −3.5 and a small ε₂.", "From 1.41 eV to 2.01 eV, ε₁ is negative for one polarisation and positive for another, and that is the widest of several such stretches. But to count as hyperbolic it has to be larger in size than ε₂ in both, and no such range is 0.05 eV wide. Within that stretch it comes nearest at 1.56 eV, where ε is 13 + 10i across c and −4.6 + 15i along c."]}, "run_times": {"this_property": ["r²SCAN single point with independent-particle optics (13 atoms, 196 k-points, 94 empty bands): 43 min on 4 vCPUs (AMD EPYC)."]}}